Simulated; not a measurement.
{"material": "amorphous SiO₂/largely crystalline HfO₂ with an oxide layer of 75% Sc and 25% Gd", "family": "dipole layers between amorphous silica and largely crystalline hafnia", "design": {"dopant": "Sc", "codopant": "Gd", "share": 25}, "added_cations_1e14_per_cm2": {"Gd": 1.81, "Sc": 5.44}, "method": "Learned potentials made this structure. NEP89 quenched the two films, and PET-MAD relaxed them, and then, with every mass set to 25 u, melted the middle of the stack at 5000 K, held it at 3200 K for 4.5 ps, cooled it to 1400 K in 9 ps and then to 100 K, and relaxed it. r²SCAN in VASP at 420 eV (PAW, Γ point, dipole correction) then relaxed it for up to 12 steps, towards 0.12 eV/Å. Atoms tagged 0 stayed where the potentials put them, and those tagged 2 moved as one body. A threshold shift is the vacuum step of a blank, which is the same stack with a layer of HfO₂, less this stack's. The learned potential is poor for open 4f shells, so it melted Y in place of Gd, and only the DFT relaxation tells the two apart. There Gd is trivalent, with its 4f electrons held in the core, so their levels are left out of the gap. Our DFT code has no PAW file of Eu, Gd or Yb with 4f in the core, so VASP calculated these cells. The undoped ones are our DFT code's.", "check_against_measurements": "This method missed its check: for six elements, differences between mean shifts were 0.32 V off, where 0.25 was allowed and predicting no change gives 0.44. That supports a large change's direction, and not its size. The other quantities are unchecked. Measured with Gd alone, in other stacks: about −0.35 V from a cap of unknown dose, though +0.11 V without the gate's silicon overlayer (Caraveo-Frescas et al., Applied Physics Letters, 2012). Measured with Sc alone, in other stacks: −0.05 V for a whole film of its oxide, with fixed charge taken out (Adachi et al., ECS Transactions 11(4), 157, 2007).", "limits": "There is no silicon channel, gate metal or fixed charge, and the layer was put at the interface by hand. The potentials have no explicit long-range electrostatics. PET-MAD's energies favour large dipoles more than r²SCAN's do, so it probably exaggerates differences between layers. The slab's free faces can set its gap. The melt's height is fixed by an assumed volume for each oxide, which the added thickness mostly repeats.", "note": "This is one small glass. Its step scatters from glass to glass by 0.6 to 1.2 V, depending on the layer, so only the mean of many is a prediction. A state's shares are of its weight inside VASP's PAW spheres, and another division would give other shares.", "zero_of_the_shifts": "The blank only adds HfO₂ to HfO₂, which should shift nothing, yet its vacuum step lies 0.26 ± 0.05 V from that of the stack with no layer, for an unknown cause. So the zero of these shifts is unsure by about that much, and those from the blank were mostly more negative than the measured ones.", "threshold_shift_of_all_cells_V": {"mean": -0.302, "standard_error": 0.073, "cells": 128, "mean_from_the_stack_with_no_layer": -0.037}, "r2SCAN": {"vacuum_step_hafnia_less_silica_eV": -2.287, "slab_gap_eV": 3.776, "highest_filled_state_shares": {"O": 0.91, "Si": 0.0, "Hf": 0.06, "Sc": 0.02, "Gd": 0.01}, "lowest_empty_state_shares": {"O": 0.19, "Si": 0.0, "Hf": 0.78, "Sc": 0.01, "Gd": 0.02}, "threshold_shift_V": 0.716, "largest_force_left_eV_per_angstrom": 0.217, "dopants": {"Gd": {"effective_coordination_number": 5.95, "oxygen_bond_angstrom": 2.329, "share_of_its_oxygens_on_Si": 0.08, "share_of_its_oxygens_on_Hf": 0.92}, "Sc": {"effective_coordination_number": 4.59, "oxygen_bond_angstrom": 2.057, "share_of_its_oxygens_on_Si": 0.54, "share_of_its_oxygens_on_Hf": 0.54}}, "Si_O_Si_bridges": 41, "oxygens_on_one_Si": 13, "O_O_bonds": 0}, "structure_from_the_learned_potentials": {"cell_angstrom": [10.5, 10.5, 29.0], "elements": "O Si Si O O Si Si O O Si O O O O O O Si Si O O O O O Si O O O O O Si O O Si Si Si O O O O O Si O Si O O Si O Si O O O O O O Si Si Si O Si O Si O O O O O Si Si Si O O O O O O O Hf O O Hf Hf O Hf O Hf O O Hf O O O Hf O O Hf O Hf O O Hf O O O O Hf O O O Hf Hf O O O Hf O Hf O Hf O O O Hf O Hf O Hf O O O Hf O O Hf O O Hf O Hf O O O Hf O O Sc O O Sc O Sc O Gd O O O Sc O Sc Sc Gd O O O O", "tags": "01110110100100100000110011110000010110001101001101000110001101001101100012212112121121211212222111121122221221122221211121122112121112212211212211111111111111111111", "positions_angstrom": [[3.617, 1.126, 7.436], [1.487, 1.326, 10.832], [10.303, 3.653, 11.966], [8.178, 1.043, 10.302], [2.63, 7.328, 5.61], [6.841, 5.967, 11.789], [4.384, 4.547, 13.354], [6.095, 4.151, 5.847], [7.607, 6.594, 13.027], [1.507, 3.139, 6.232], [9.418, 0.23, 6.063], [1.872, 8.231, 10.042], [2.141, 4.634, 5.993], [0.182, 6.115, 6.055], [5.984, 3.003, 10.269], [10.441, 2.784, 5.9], [6.279, 2.517, 6.037], [1.749, 6.162, 6.386], [7.219, 9.412, 6.915], [8.988, 1.961, 7.986], [2.019, 10.465, 11.563], [8.958, 2.946, 12.698], [2.459, 2.173, 5.336], [8.832, 9.543, 7.016], [5.972, 4.631, 12.457], [4.161, 8.899, 10.831], [7.572, 10.136, 13.925], [2.361, 8.134, 12.689], [9.32, 8.074, 6.62], [2.61, 7.685, 8.705], [4.846, 8.746, 6.376], [6.202, 2.205, 7.636], [6.778, 5.261, 6.837], [9.229, 9.858, 14.012], [9.443, 6.507, 6.991], [0.289, 1.068, 9.805], [6.242, 1.865, 12.602], [1.699, 2.822, 7.827], [9.465, 6.393, 8.623], [7.808, 2.2, 5.585], [3.071, 7.368, 13.956], [5.658, 6.856, 11.158], [3.26, 8.761, 6.153], [9.876, 6.884, 11.3], [5.09, 1.649, 5.32], [9.194, 1.832, 6.362], [2.798, 1.753, 9.96], [2.577, 8.965, 11.315], [9.324, 9.931, 8.515], [7.79, 5.5, 10.582], [3.969, 6.852, 9.019], [2.619, 8.9, 7.631], [6.53, 4.688, 8.337], [7.833, 2.828, 15.993], [5.55, 3.018, 11.799], [3.077, 2.262, 8.463], [6.088, 8.315, 7.282], [6.265, 6.781, 6.792], [9.367, 5.848, 10.189], [0.986, 2.533, 11.822], [3.602, 1.123, 5.805], [10.086, 4.376, 10.511], [8.343, 5.433, 6.492], [1.749, 6.509, 7.993], [9.832, 8.375, 14.318], [9.719, 0.059, 12.684], [5.746, 3.326, 8.714], [9.305, 0.902, 9.192], [4.973, 7.735, 10.01], [5.972, 8.356, 8.915], [3.092, 10.142, 5.303], [4.138, 3.494, 8.563], [0.161, 2.809, 15.294], [0.3, 7.906, 21.674], [0.348, 9.657, 23.629], [1.466, 9.58, 19.96], [1.714, 9.655, 22.154], [6.923, 7.576, 18.565], [9.522, 1.233, 17.721], [6.963, 2.649, 22.172], [2.724, 9.685, 18.274], [5.552, 0.904, 21.684], [5.384, 0.889, 19.526], [10.458, 4.775, 13.157], [9.555, 4.4, 23.264], [1.506, 6.208, 20.002], [8.407, 9.653, 23.694], [8.09, 2.792, 18.295], [7.071, 9.331, 16.408], [8.074, 4.398, 21.885], [9.068, 5.676, 15.351], [6.963, 6.15, 22.172], [3.15, 9.654, 23.688], [8.409, 6.153, 23.694], [1.714, 2.654, 22.151], [6.955, 0.927, 18.022], [5.225, 8.033, 19.546], [9.37, 2.681, 19.881], [6.905, 4.522, 18.293], [6.966, 9.651, 22.168], [9.405, 9.664, 19.641], [1.449, 0.96, 18.277], [5.593, 2.649, 23.644], [5.548, 4.398, 21.686], [1.713, 6.156, 22.154], [2.829, 7.906, 21.87], [4.126, 9.746, 19.846], [8.078, 7.901, 21.88], [9.553, 7.902, 23.264], [5.333, 4.186, 19.477], [1.621, 4.344, 18.151], [5.549, 7.894, 21.685], [8.408, 2.648, 23.697], [9.555, 0.902, 23.263], [5.594, 6.147, 23.645], [0.636, 1.218, 16.344], [0.298, 4.404, 21.672], [2.712, 2.63, 18.451], [6.651, 9.677, 19.972], [1.965, 7.121, 15.128], [0.35, 2.655, 23.629], [0.13, 4.454, 19.517], [4.15, 2.564, 19.927], [4.296, 4.403, 23.266], [5.592, 9.651, 23.635], [0.112, 7.881, 19.487], [4.579, 6.077, 19.629], [2.832, 0.903, 21.868], [6.698, 2.602, 19.984], [4.296, 7.902, 23.266], [2.497, 2.229, 16.35], [1.666, 9.907, 16.298], [10.45, 0.947, 19.632], [2.827, 4.407, 21.87], [0.349, 6.153, 23.63], [7.871, 9.344, 18.262], [0.302, 0.909, 21.672], [4.298, 0.902, 23.264], [1.46, 7.86, 17.943], [1.394, 2.668, 20.073], [8.08, 0.901, 21.877], [9.171, 3.805, 14.726], [3.151, 2.654, 23.681], [3.151, 6.156, 23.685], [4.406, 2.42, 16.013], [4.234, 3.921, 17.748], [5.509, 0.838, 15.377], [5.798, 9.429, 14.858], [9.445, 8.114, 17.556], [9.581, 6.658, 13.241], [4.357, 8.197, 14.457], [2.879, 6.125, 18.107], [4.632, 3.939, 14.784], [9.578, 0.17, 15.395], [9.466, 6.2, 19.496], [8.086, 1.131, 12.19], [9.478, 4.198, 17.832], [7.488, 0.862, 15.918], [0.597, 8.278, 16.048], [8.367, 6.06, 17.482], [4.026, 8.106, 17.915], [3.593, 5.921, 13.318], [4.007, 3.383, 12.244], [4.056, 0.908, 17.942]]}, "structure_after_r2SCAN": {"cell_angstrom": [10.5, 10.5, 29.0], "elements": "O Si Si O O Si Si O O Si O O O O O O Si Si O O O O O Si O O O O O Si O O Si Si Si O O O O O Si O Si O O Si O Si O O O O O O Si Si Si O Si O Si O O O O O Si Si Si O O O O O O O Hf O O Hf Hf O Hf O Hf O O Hf O O O Hf O O Hf O Hf O O Hf O O O O Hf O O O Hf Hf O O O Hf O Hf O Hf O O O Hf O Hf O Hf O O O Hf O O Hf O O Hf O Hf O O O Hf O O Sc O O Sc O Sc O Gd O O O Sc O Sc Sc Gd O O O O", "tags": "01110110100100100000110011110000010110001101001101000110001101001101100012212112121121211212222111121122221221122221211121122112121112212211212211111111111111111111", "positions_angstrom": [[3.617, 1.126, 7.436], [1.566, 1.255, 10.815], [10.535, 3.673, 11.868], [8.237, 1.085, 10.294], [2.63, 7.328, 5.61], [6.999, 5.989, 11.737], [4.72, 4.59, 13.347], [6.095, 4.151, 5.847], [7.755, 6.709, 12.939], [1.507, 3.139, 6.232], [9.418, 0.23, 6.063], [1.96, 8.202, 10.108], [2.141, 4.634, 5.993], [0.182, 6.115, 6.055], [6.012, 2.958, 10.251], [10.441, 2.784, 5.9], [6.279, 2.517, 6.037], [1.749, 6.162, 6.386], [7.219, 9.412, 6.915], [8.988, 1.961, 7.986], [2.148, 10.434, 11.577], [9.243, 2.968, 12.703], [2.459, 2.173, 5.336], [8.832, 9.543, 7.016], [6.204, 4.623, 12.384], [4.274, 8.866, 10.858], [8.118, 10.132, 13.837], [2.625, 8.172, 12.8], [9.32, 8.074, 6.62], [2.61, 7.685, 8.705], [4.846, 8.746, 6.376], [6.202, 2.205, 7.636], [6.778, 5.261, 6.837], [9.792, 9.905, 13.797], [9.443, 6.507, 6.991], [0.344, 1.041, 9.795], [6.503, 1.89, 12.622], [1.699, 2.822, 7.827], [9.465, 6.393, 8.623], [7.808, 2.2, 5.585], [3.541, 7.404, 13.925], [5.778, 6.789, 11.07], [3.26, 8.761, 6.153], [10.046, 6.868, 11.229], [5.09, 1.649, 5.32], [9.194, 1.832, 6.362], [2.861, 1.684, 9.933], [2.711, 8.939, 11.357], [9.324, 9.931, 8.515], [7.957, 5.448, 10.583], [3.969, 6.852, 9.019], [2.619, 8.9, 7.631], [6.53, 4.688, 8.337], [8.379, 2.855, 15.879], [5.744, 2.992, 11.806], [3.077, 2.262, 8.463], [6.088, 8.315, 7.282], [6.265, 6.781, 6.792], [9.5, 5.822, 10.147], [1.177, 2.529, 11.765], [3.602, 1.123, 5.805], [10.249, 4.356, 10.417], [8.343, 5.433, 6.492], [1.749, 6.509, 7.993], [10.353, 8.413, 14.135], [10.095, 0.115, 12.419], [5.746, 3.326, 8.714], [9.354, 0.903, 9.176], [5.013, 7.689, 9.997], [5.972, 8.356, 8.915], [3.092, 10.142, 5.303], [4.138, 3.494, 8.563], [0.747, 2.903, 15.1], [1.0, 8.015, 21.402], [1.049, 9.766, 23.357], [2.152, 9.712, 19.721], [2.414, 9.765, 21.882], [7.611, 7.677, 18.466], [10.178, 1.293, 17.487], [7.663, 2.758, 21.901], [3.397, 9.808, 18.026], [6.252, 1.013, 21.412], [6.043, 1.0, 19.294], [10.75, 4.831, 13.008], [10.255, 4.509, 22.993], [2.178, 6.315, 19.738], [9.107, 9.762, 23.422], [8.748, 2.884, 18.094], [7.741, 9.334, 16.298], [8.775, 4.508, 21.614], [9.462, 5.744, 15.138], [7.663, 6.259, 21.9], [3.85, 9.763, 23.417], [9.109, 6.262, 23.422], [2.414, 2.764, 21.88], [7.642, 0.986, 17.855], [5.854, 8.126, 19.296], [10.056, 2.774, 19.638], [7.566, 4.615, 18.123], [7.666, 9.76, 21.896], [10.093, 9.773, 19.464], [2.118, 1.065, 18.026], [6.293, 2.758, 23.373], [6.248, 4.508, 21.414], [2.413, 6.265, 21.882], [3.529, 8.015, 21.598], [4.784, 9.859, 19.586], [8.778, 8.01, 21.609], [10.253, 8.011, 22.992], [5.962, 4.297, 19.237], [2.29, 4.446, 17.885], [6.249, 8.004, 21.414], [9.108, 2.758, 23.426], [10.255, 1.012, 22.991], [6.294, 6.257, 23.373], [1.294, 1.315, 16.099], [0.998, 4.514, 21.401], [3.369, 2.741, 18.206], [7.297, 9.79, 19.763], [2.636, 7.084, 15.256], [1.05, 2.764, 23.358], [0.82, 4.569, 19.257], [4.804, 2.663, 19.694], [4.996, 4.512, 22.995], [6.293, 9.761, 23.364], [0.825, 7.971, 19.271], [5.222, 6.189, 19.278], [3.532, 1.012, 21.596], [7.353, 2.699, 19.741], [4.997, 8.011, 22.995], [3.134, 2.308, 16.107], [2.302, 10.014, 16.04], [11.135, 1.046, 19.385], [3.528, 4.517, 21.598], [1.049, 6.262, 23.359], [8.555, 9.448, 18.138], [1.003, 1.018, 21.4], [4.998, 1.011, 22.993], [2.154, 8.042, 17.739], [2.074, 2.777, 19.816], [8.78, 1.011, 21.606], [9.688, 3.841, 14.639], [3.851, 2.764, 23.409], [3.851, 6.265, 23.414], [5.071, 2.433, 15.83], [4.912, 3.973, 17.517], [6.154, 0.798, 15.267], [6.38, 9.381, 14.798], [10.135, 8.232, 17.388], [9.772, 6.692, 13.17], [4.865, 8.226, 14.312], [3.554, 6.255, 17.587], [5.144, 4.13, 14.788], [10.23, 0.253, 15.134], [10.162, 6.297, 19.28], [8.33, 1.151, 12.171], [10.125, 4.29, 17.59], [8.149, 0.859, 15.769], [1.18, 8.41, 15.878], [8.968, 6.188, 17.307], [4.747, 8.288, 17.604], [3.94, 5.963, 13.228], [4.241, 3.345, 12.38], [4.726, 1.037, 17.7]]}, "run_times": ["melt and quench of 2 cells with the learned potential PET-MAD, 64 runs (164 atoms): 2,049 to 6,253 s each on 4 vCPUs (AMD EPYC, Intel Xeon).", "r²SCAN relaxation in VASP, 128 runs (164 atoms): 1,185 to 4,456 s each on 16 vCPUs (AMD EPYC, Intel Xeon).", "HSE06 single point in VASP, 4 runs (164 atoms): 1,251 to 1,996 s each on 16 vCPUs (AMD EPYC, Intel Xeon)."]}